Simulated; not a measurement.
{"pair": "Li–Cd", "atomic_numbers": [3, 48], "series": ["Short-range repulsion between Li and another atom", "Short-range repulsion between Cd and another atom"], "about": "The energy of two neutral atoms as they're pushed together, over that of the separate atoms in the same method. It sets how an ion scatters and slows in plasma etching, sputtering and implantation. Each value is that of the lowest electronic state found with the nuclei at rest. A real collision can be too fast to stay in that state, and can eject electrons, and in a solid the neighbours change the last few eV.", "method": "All-electron calculations in PySCF, spin-unrestricted, with scalar relativity (spin-free X2C), Gaussian nuclei, density fitting and no spin–orbit coupling. The basis is Dyall's uncontracted all-electron triple-zeta one, to which we added even-tempered diffuse functions, and d and f functions in its gaps. It has no counterpoise correction. Of the functionals, r²SCAN is the main one, and only ωB97M-V has a term for dispersion.", "search": "At each distance r²SCAN searched the spins and the numbers of filled σ, π, δ and φ orbitals, in the like double-zeta basis, with real orbitals and the symmetry C2v. It moved one electron at a time, tried the neighbouring distances' configurations and orbitals, and tried opposite spins on the two atoms. The other methods ranked up to twelve of its configurations within 2 eV of its lowest, in that basis. Its own lowest few and each of theirs were then run in the triple-zeta basis, where each method gives its lowest. They all start from r²SCAN's orbitals, so they can miss a state that it puts higher or lacks, as where Hartree–Fock would part the two spins further, or slide into another of the same symmetry. No solution's stability was tested, so one may be a saddle point, and too high. For each free atom, up to eight within 2 eV were run in every method. A d-block atom was also run from every high-spin filling of its s and d orbitals, and of their hybrids. Under about 100 eV, Hartree–Fock then made a like search of its own for the pair, and gives the lower of its two results. MP2 and CCSD(T) weren't run on that search's states.", "correlated_methods": "CCSD(T) is unrestricted MP2 in the triple-zeta basis, plus the difference between CCSD(T) and MP2 in the double-zeta one, without its highest empty orbitals. For the pair it's the lowest over the configurations that are lowest in r²SCAN, ωB97M-V or MP2. A run with an amplitude over 0.6 has broken down, and isn't counted, for the pair or for an atom. CCSD(T) also needs the same Hartree–Fock determinant in both bases. So under 100 eV it isn't given where a jump in the difference between their MP2 correlation energies suggests otherwise, as at about 0.2% of points. MP2 and CCSD(T) correlate the outer 33 of the 51 electrons, and are given only at distances where a gap still lies between those and the rest. In MP2 tests of four heavy pairs that freeze shallow shells, that raised the repulsion by up to 4% at 20 to 110 eV, and by up to 16% at a few eV.", "formulas": "ZBL, Kr–C and Molière aren't calculations of this pair. They're the general screened Coulomb formulas that simulators of sputtering and implantation use, with the last two on Firsov's screening length, as in SDTrimSP's manual (Mutzke et al., report IPP 2019-02).", "numerical_checks": "A sample of 89 pairs was searched again, about twice as widely. Atoms with open d shells are the hardest to search, and there is one such atom in 39 of those pairs, and two in 14. Of the sample's 1845 distances, the second search was over 0.05 eV lower at 5 (at worst by 0.08 eV, for Mg–La at 2.2 Å, or 4% of its energy of 2.11 eV), and the first at 4 (at worst by 0.12 eV, for Br–Zr at 2 Å, or 7.1% of its energy of -1.67 eV). At 24 test geometries of 12 pairs, a much finer grid, exact integrals on the same density, and dropping fewer nearly dependent functions each moved r²SCAN's repulsion by at most 0.004 eV, and at most 0.7%.", "lab_check": "This sort of pair hasn't been checked against measurements, which we have only for pairs of noble gases. Pairs of noble gases missed our check against 26 curves of 14 pairs, which were fitted to the scattering of fast beams between 1954 and 1974, and mostly come from one review (Leonas, Sov. Phys. Usp. 15, 266 (1973)). At the middles of those curves, from 0.4 to 78 eV, r²SCAN's closest approach is off by a mean 5.4% (the mark was 5%, the signed mean is +3.7% and the worst 13%), CCSD(T)'s by 5.4% and the ZBL formula's by 9.7%. In its changes between pairs, of a mean 0.61 Å, r²SCAN is off by 21% (the mark was a third), with the right sign in 219 of the 222 over 0.1 Å.", "free_atoms_in_r²SCAN": {"Li": {"spin": 1, "highest_filled_level_eV": -3.26}, "Cd": {"spin": 0, "highest_filled_level_eV": -5.84}}, "energies_eV": [{"distance_Å": 0.1, "r²SCAN": 9665.1, "LDA": 9662.3, "PBE0": 9664.1, "ωB97M-V": 9665.1, "Hartree–Fock": 9665.4, "MP2": 9664.7, "CCSD(T)": 9664.7, "ZBL": 10011.8, "Kr–C": 9858.0, "Molière": 9421.6}, {"distance_Å": 0.125, "r²SCAN": 6659.3, "LDA": 6657.0, "PBE0": 6658.5, "ωB97M-V": 6659.3, "Hartree–Fock": 6659.5, "MP2": 6658.6, "CCSD(T)": 6658.6, "ZBL": 6939.7, "Kr–C": 6798.5, "Molière": 6509.3}, {"distance_Å": 0.15, "r²SCAN": 4837.7, "LDA": 4835.5, "PBE0": 4837.1, "ωB97M-V": 4837.8, "Hartree–Fock": 4838.2, "MP2": 4836.9, "CCSD(T)": 4836.9, "ZBL": 5049.8, "Kr–C": 4933.6, "Molière": 4731.5}, {"distance_Å": 0.2, "r²SCAN": 2866.8, "LDA": 2863.8, "PBE0": 2866.3, "ωB97M-V": 2867.1, "Hartree–Fock": 2868.4, "MP2": 2866.2, "CCSD(T)": 2866.4, "ZBL": 2937.0, "Kr–C": 2871.3, "Molière": 2771.9}, {"distance_Å": 0.25, "r²SCAN": 1854.8, "LDA": 1851.2, "PBE0": 1854.3, "ωB97M-V": 1854.9, "Hartree–Fock": 1857.3, "MP2": 1854.7, "CCSD(T)": 1854.7, "ZBL": 1853.2, "Kr–C": 1822.0, "Molière": 1784.4}, {"distance_Å": 0.3, "r²SCAN": 1239.9, "LDA": 1237.0, "PBE0": 1239.7, "ωB97M-V": 1239.9, "Hartree–Fock": 1242.2, "MP2": 1239.7, "CCSD(T)": 1239.6, "ZBL": 1234.8, "Kr–C": 1222.7, "Molière": 1224.9}, {"distance_Å": 0.35, "r²SCAN": 849.4, "LDA": 847.1, "PBE0": 849.3, "ωB97M-V": 849.3, "Hartree–Fock": 850.9, "MP2": 849.0, "CCSD(T)": 848.8, "ZBL": 856.3, "Kr–C": 853.5, "Molière": 880.2}, {"distance_Å": 0.4, "r²SCAN": 598.2, "LDA": 596.1, "PBE0": 598.0, "ωB97M-V": 598.0, "Hartree–Fock": 599.2, "MP2": 597.6, "CCSD(T)": 597.4, "ZBL": 612.7, "Kr–C": 613.6, "Molière": 653.9}, {"distance_Å": 0.45, "r²SCAN": 433.5, "LDA": 431.5, "PBE0": 433.3, "ωB97M-V": 433.3, "Hartree–Fock": 434.3, "MP2": 432.9, "CCSD(T)": 432.7, "ZBL": 449.5, "Kr–C": 451.5, "Molière": 498.1}, {"distance_Å": 0.5, "r²SCAN": 322.9, "LDA": 320.9, "PBE0": 322.8, "ωB97M-V": 322.8, "Hartree–Fock": 323.7, "MP2": 322.5, "CCSD(T)": 322.2, "ZBL": 336.8, "Kr–C": 338.7, "Molière": 386.5}, {"distance_Å": 0.6, "r²SCAN": 191.8, "LDA": 189.7, "PBE0": 191.7, "ωB97M-V": 191.9, "Hartree–Fock": 193.0, "MP2": 191.7, "CCSD(T)": 191.6, "ZBL": 198.7, "Kr–C": 199.6, "Molière": 242.2}, {"distance_Å": 0.7, "r²SCAN": 120.1, "LDA": 118.0, "PBE0": 120.2, "ωB97M-V": 120.3, "Hartree–Fock": 121.8, "MP2": 120.3, "CCSD(T)": 120.3, "ZBL": 123.4, "Kr–C": 123.5, "Molière": 157.4}, {"distance_Å": 0.8, "r²SCAN": 76.46, "LDA": 74.64, "PBE0": 76.52, "ωB97M-V": 76.6, "Hartree–Fock": 78.25, "MP2": 76.57, "CCSD(T)": 76.69, "ZBL": 79.62, "Kr–C": 79.38, "Molière": 104.8}, {"distance_Å": 0.9, "r²SCAN": 49.04, "LDA": 47.62, "PBE0": 49.13, "ωB97M-V": 49.14, "Hartree–Fock": 50.61, "MP2": 49.19, "CCSD(T)": 49.24, "ZBL": 52.9, "Kr–C": 52.55, "Molière": 71.04}, {"distance_Å": 1.0, "r²SCAN": 32.0, "LDA": 30.9, "PBE0": 32.12, "ωB97M-V": 32.09, "Hartree–Fock": 33.25, "MP2": 32.19, "CCSD(T)": 32.18, "ZBL": 35.99, "Kr–C": 35.61, "Molière": 48.78}, {"distance_Å": 1.1, "r²SCAN": 21.42, "LDA": 20.55, "PBE0": 21.57, "ωB97M-V": 21.51, "Hartree–Fock": 22.49, "MP2": 21.65, "CCSD(T)": 21.6, "ZBL": 24.96, "Kr–C": 24.59, "Molière": 33.84}, {"distance_Å": 1.2, "r²SCAN": 14.72, "LDA": 14.02, "PBE0": 14.89, "ωB97M-V": 14.83, "Hartree–Fock": 15.7, "MP2": 14.99, "CCSD(T)": 14.93, "ZBL": 17.61, "Kr–C": 17.23, "Molière": 23.68}, {"distance_Å": 1.3, "r²SCAN": 10.35, "LDA": 9.779, "PBE0": 10.54, "ωB97M-V": 10.47, "Hartree–Fock": 11.29, "MP2": 10.64, "CCSD(T)": 10.58, "ZBL": 12.6, "Kr–C": 12.21, "Molière": 16.68}, {"distance_Å": 1.4, "r²SCAN": 7.408, "LDA": 6.927, "PBE0": 7.602, "ωB97M-V": 7.525, "Hartree–Fock": 8.311, "MP2": 7.7, "CCSD(T)": 7.639, "ZBL": 9.138, "Kr–C": 8.743, "Molière": 11.82}, {"distance_Å": 1.5, "r²SCAN": 5.362, "LDA": 4.95, "PBE0": 5.554, "ωB97M-V": 5.477, "Hartree–Fock": 6.238, "MP2": 5.644, "CCSD(T)": 5.592, "ZBL": 6.707, "Kr–C": 6.308, "Molière": 8.424}, {"distance_Å": 1.6, "r²SCAN": 3.909, "LDA": 3.551, "PBE0": 4.092, "ωB97M-V": 4.017, "Hartree–Fock": 4.752, "MP2": 4.175, "CCSD(T)": 4.132, "ZBL": 4.978, "Kr–C": 4.58, "Molière": 6.029}, {"distance_Å": 1.8, "r²SCAN": 2.108, "LDA": 1.832, "PBE0": 2.269, "ωB97M-V": 2.2, "Hartree–Fock": 2.866, "MP2": 2.331, "CCSD(T)": 2.316, "ZBL": 2.828, "Kr–C": 2.452, "Molière": 3.123}, {"distance_Å": 2.0, "r²SCAN": 1.01, "LDA": 0.758, "PBE0": 1.125, "ωB97M-V": 1.119, "Hartree–Fock": 1.682, "MP2": 1.218, "CCSD(T)": 1.178, "ZBL": 1.666, "Kr–C": 1.333, "Molière": 1.638}, {"distance_Å": 2.2, "r²SCAN": 0.353, "LDA": 0.158, "PBE0": 0.46, "ωB97M-V": 0.441, "Hartree–Fock": 0.939, "MP2": 0.601, "CCSD(T)": 0.532, "ZBL": 1.012, "Kr–C": 0.733, "Molière": 0.867}, {"distance_Å": 2.4, "r²SCAN": -0.005, "LDA": -0.153, "PBE0": 0.096, "ωB97M-V": 0.078, "Hartree–Fock": 0.503, "MP2": 0.273, "CCSD(T)": 0.182, "ZBL": 0.631, "Kr–C": 0.407, "Molière": 0.463}, {"distance_Å": 2.6, "r²SCAN": -0.184, "LDA": -0.295, "PBE0": -0.088, "ωB97M-V": -0.097, "Hartree–Fock": 0.259, "MP2": 0.11, "CCSD(T)": 0.006, "ZBL": 0.403, "Kr–C": 0.228, "Molière": 0.249}], "closest_approach": {"about": "The turning point of a head-on collision with that energy in the centre-of-mass frame, by interpolating each method's energies.", "values": [{"energy_eV": 1, "distance_Å": {"r²SCAN": 2.002, "LDA": 1.944, "PBE0": 2.03, "ωB97M-V": 2.028, "Hartree–Fock": 2.179, "MP2": 2.058, "CCSD(T)": 2.045, "ZBL": 2.205, "Kr–C": 2.096, "Molière": 2.155}, "formulas'_errors_in_%_of_r²SCAN's_distance": {"ZBL": 10.1, "Kr–C": 4.7, "Molière": 7.6}, "of_the_methods_but_Hartree–Fock": {"spread_in_%_of_r²SCAN's_distance": 5.7, "against_ZBL": "all stop the atoms closer together"}}, {"energy_eV": 3, "distance_Å": {"r²SCAN": 1.687, "LDA": 1.652, "PBE0": 1.707, "ωB97M-V": 1.698, "Hartree–Fock": 1.782, "MP2": 1.714, "CCSD(T)": 1.712, "ZBL": 1.778, "Kr–C": 1.735, "Molière": 1.812}, "formulas'_errors_in_%_of_r²SCAN's_distance": {"ZBL": 5.4, "Kr–C": 2.8, "Molière": 7.4}, "of_the_methods_but_Hartree–Fock": {"spread_in_%_of_r²SCAN's_distance": 3.7, "against_ZBL": "all stop the atoms closer together"}}, {"energy_eV": 10, "distance_Å": {"r²SCAN": 1.31, "LDA": 1.294, "PBE0": 1.316, "ωB97M-V": 1.314, "Hartree–Fock": 1.339, "MP2": 1.319, "CCSD(T)": 1.317, "ZBL": 1.372, "Kr–C": 1.36, "Molière": 1.449}, "formulas'_errors_in_%_of_r²SCAN's_distance": {"ZBL": 4.7, "Kr–C": 3.8, "Molière": 10.6}, "of_the_methods_but_Hartree–Fock": {"spread_in_%_of_r²SCAN's_distance": 1.9, "against_ZBL": "all stop the atoms closer together"}}, {"energy_eV": 30, "distance_Å": {"r²SCAN": 1.016, "LDA": 1.007, "PBE0": 1.017, "ωB97M-V": 1.016, "Hartree–Fock": 1.026, "MP2": 1.017, "CCSD(T)": 1.017, "ZBL": 1.049, "Kr–C": 1.046, "Molière": 1.133}, "formulas'_errors_in_%_of_r²SCAN's_distance": {"ZBL": 3.3, "Kr–C": 3.0, "Molière": 11.6}, "of_the_methods_but_Hartree–Fock": {"spread_in_%_of_r²SCAN's_distance": 1.0, "against_ZBL": "all stop the atoms closer together"}}, {"energy_eV": 100, "distance_Å": {"r²SCAN": 0.74, "LDA": 0.736, "PBE0": 0.74, "ωB97M-V": 0.741, "Hartree–Fock": 0.744, "MP2": 0.741, "CCSD(T)": 0.741, "ZBL": 0.747, "Kr–C": 0.747, "Molière": 0.812}, "formulas'_errors_in_%_of_r²SCAN's_distance": {"ZBL": 0.9, "Kr–C": 0.9, "Molière": 9.7}, "of_the_methods_but_Hartree–Fock": {"spread_in_%_of_r²SCAN's_distance": 0.7, "against_ZBL": "all stop the atoms closer together"}}, {"energy_eV": 300, "distance_Å": {"r²SCAN": 0.513, "LDA": 0.512, "PBE0": 0.513, "ωB97M-V": 0.513, "Hartree–Fock": 0.514, "MP2": 0.513, "CCSD(T)": 0.513, "ZBL": 0.521, "Kr–C": 0.522, "Molière": 0.553}, "formulas'_errors_in_%_of_r²SCAN's_distance": {"ZBL": 1.5, "Kr–C": 1.7, "Molière": 7.8}, "of_the_methods_but_Hartree–Fock": {"spread_in_%_of_r²SCAN's_distance": 0.2, "against_ZBL": "all stop the atoms closer together"}}, {"energy_eV": 1000, "distance_Å": {"r²SCAN": 0.328, "LDA": 0.3277, "PBE0": 0.328, "ωB97M-V": 0.328, "Hartree–Fock": 0.3282, "MP2": 0.3279, "CCSD(T)": 0.3279, "ZBL": 0.3282, "Kr–C": 0.3274, "Molière": 0.33}, "formulas'_errors_in_%_of_r²SCAN's_distance": {"ZBL": 0.1, "Kr–C": -0.2, "Molière": 0.6}, "of_the_methods_but_Hartree–Fock": {"spread_in_%_of_r²SCAN's_distance": 0.1, "against_ZBL": "all stop the atoms closer together"}}, {"energy_eV": 3000, "distance_Å": {"r²SCAN": 0.1952, "LDA": 0.1951, "PBE0": 0.1952, "ωB97M-V": 0.1952, "Hartree–Fock": 0.1953, "MP2": 0.1952, "CCSD(T)": 0.1952, "ZBL": 0.1979, "Kr–C": 0.1956, "Molière": 0.1919}, "formulas'_errors_in_%_of_r²SCAN's_distance": {"ZBL": 1.4, "Kr–C": 0.2, "Molière": -1.7}, "of_the_methods_but_Hartree–Fock": {"spread_in_%_of_r²SCAN's_distance": 0.1, "against_ZBL": "all stop the atoms closer together"}}]}, "momentum_transfer_cross_section": {"about": "The classical scattering integral of 1 − cos θ over the impact area, at that energy in the centre-of-mass frame, by our own quadrature. A calculated curve counts only where it's positive, so the pair's attraction is left out. The nuclear stopping is the energy that the moving atom loses to one at rest, integrated over the impact area, and so is that area times half its loss in a head-on collision. It's for the elements' mean masses, and leaves out electronic stopping.", "values": [{"energy_eV": 100, "area_Å²": {"r²SCAN": 2.12, "LDA": 2.09, "PBE0": 2.12, "ωB97M-V": 2.12, "Hartree–Fock": 2.15, "MP2": 2.12, "CCSD(T)": 2.12, "ZBL": 2.19, "Kr–C": 2.19, "Molière": 2.6}, "formulas'_errors_in_%_of_r²SCAN's_area": {"ZBL": 3.3, "Kr–C": 3.2, "Molière": 22.4}, "nuclear_stopping": {"Li on Cd": {"energy_in_the_laboratory_eV": 106, "eV_Å²": {"r²SCAN": 24.7, "ZBL": 25.5}}, "Cd on Li": {"energy_in_the_laboratory_eV": 1720, "eV_Å²": {"r²SCAN": 400.0, "ZBL": 413.0}}}}, {"energy_eV": 300, "area_Å²": {"r²SCAN": 1.09, "LDA": 1.08, "PBE0": 1.09, "ωB97M-V": 1.09, "Hartree–Fock": 1.1, "MP2": 1.09, "CCSD(T)": 1.09, "ZBL": 1.11, "Kr–C": 1.12, "Molière": 1.29}, "formulas'_errors_in_%_of_r²SCAN's_area": {"ZBL": 2.1, "Kr–C": 2.5, "Molière": 18.7}, "nuclear_stopping": {"Li on Cd": {"energy_in_the_laboratory_eV": 319, "eV_Å²": {"r²SCAN": 38.1, "ZBL": 38.9}}, "Cd on Li": {"energy_in_the_laboratory_eV": 5159, "eV_Å²": {"r²SCAN": 617.0, "ZBL": 630.0}}}}, {"energy_eV": 1000, "area_Å²": {"r²SCAN": 0.464, "LDA": 0.463, "PBE0": 0.464, "ωB97M-V": 0.464, "Hartree–Fock": 0.464, "MP2": 0.463, "CCSD(T)": 0.463, "ZBL": 0.471, "Kr–C": 0.472, "Molière": 0.503}, "formulas'_errors_in_%_of_r²SCAN's_area": {"ZBL": 1.6, "Kr–C": 1.7, "Molière": 8.5}, "nuclear_stopping": {"Li on Cd": {"energy_in_the_laboratory_eV": 1062, "eV_Å²": {"r²SCAN": 53.9, "ZBL": 54.8}}, "Cd on Li": {"energy_in_the_laboratory_eV": 17198, "eV_Å²": {"r²SCAN": 874.0, "ZBL": 888.0}}}}, {"energy_eV": 3000, "area_Å²": {"r²SCAN": 0.186, "LDA": 0.186, "PBE0": 0.186, "ωB97M-V": 0.186, "Hartree–Fock": 0.186, "MP2": 0.186, "CCSD(T)": 0.186, "ZBL": 0.187, "Kr–C": 0.185, "Molière": 0.183}, "formulas'_errors_in_%_of_r²SCAN's_area": {"ZBL": 0.6, "Kr–C": -0.8, "Molière": -1.6}, "nuclear_stopping": {"Li on Cd": {"energy_in_the_laboratory_eV": 3185, "eV_Å²": {"r²SCAN": 64.9, "ZBL": 65.3}}, "Cd on Li": {"energy_in_the_laboratory_eV": 51594, "eV_Å²": {"r²SCAN": 1050.0, "ZBL": 1060.0}}}}]}, "electronic_states": {"about": "In r²SCAN. The screening is the energy as a share of the bare nuclei's repulsion. The spin is the excess of electrons with one spin over those with the other, or 2S. Where S² is well over S(S + 1), the determinant mixes several spin states, and its spin needn't be the true ground state's. Other methods' spins are given where their lowest configuration's differs. A dipole is positive if the second atom's end is. The next configuration's energy is over the lowest's, and is given only where one that was run lies within 1 eV. It has to differ in its numbers of σ, π, δ or φ electrons, or of doubly filled orbitals.", "values": [{"distance_Å": 0.1, "screening": 0.466, "electrons": "21 σ, 22 π, 8 δ", "spin": 3, "S²": 3.75, "highest_filled_level_eV": -5.53, "dipole_D": 0.24, "starts_tried": 10}, {"distance_Å": 0.125, "screening": 0.401, "electrons": "21 σ, 22 π, 8 δ", "spin": 3, "S²": 3.75, "highest_filled_level_eV": -5.48, "dipole_D": 0.27, "next_configuration_eV": 0.9, "starts_tried": 11}, {"distance_Å": 0.15, "screening": 0.35, "electrons": "21 σ, 22 π, 8 δ", "spin": 3, "S²": 3.75, "highest_filled_level_eV": -5.47, "dipole_D": 0.27, "next_configuration_eV": 0.87, "starts_tried": 11}, {"distance_Å": 0.2, "screening": 0.277, "electrons": "21 σ, 22 π, 8 δ", "spin": 3, "S²": 3.75, "highest_filled_level_eV": -5.41, "dipole_D": 0.3, "next_configuration_eV": 0.7, "starts_tried": 11}, {"distance_Å": 0.25, "screening": 0.224, "electrons": "22 σ, 21 π, 8 δ", "spin": 1, "S²": 0.76, "highest_filled_level_eV": -4.7, "dipole_D": -0.94, "spin_in_other_methods": {"Hartree–Fock": 3}, "next_configuration_eV": 0.05, "starts_tried": 9}, {"distance_Å": 0.3, "screening": 0.179, "electrons": "22 σ, 21 π, 8 δ", "spin": 1, "S²": 0.76, "highest_filled_level_eV": -4.38, "dipole_D": -1.05, "next_configuration_eV": 0.6, "starts_tried": 9}, {"distance_Å": 0.35, "screening": 0.143, "electrons": "22 σ, 21 π, 8 δ", "spin": 1, "S²": 0.76, "highest_filled_level_eV": -4.33, "dipole_D": -1.13, "next_configuration_eV": 0.69, "starts_tried": 9}, {"distance_Å": 0.4, "screening": 0.115, "electrons": "22 σ, 21 π, 8 δ", "spin": 1, "S²": 0.76, "highest_filled_level_eV": -4.39, "dipole_D": -1.21, "next_configuration_eV": 0.61, "starts_tried": 9}, {"distance_Å": 0.45, "screening": 0.0941, "electrons": "22 σ, 21 π, 8 δ", "spin": 1, "S²": 0.76, "highest_filled_level_eV": -4.45, "dipole_D": -1.33, "next_configuration_eV": 0.5, "starts_tried": 9}, {"distance_Å": 0.5, "screening": 0.0779, "electrons": "22 σ, 21 π, 8 δ", "spin": 1, "S²": 0.76, "highest_filled_level_eV": -4.5, "dipole_D": -1.51, "spin_in_other_methods": {"Hartree–Fock": 3}, "next_configuration_eV": 0.39, "starts_tried": 9}, {"distance_Å": 0.6, "screening": 0.0555, "electrons": "22 σ, 21 π, 8 δ", "spin": 1, "S²": 0.76, "highest_filled_level_eV": -4.47, "dipole_D": -2.27, "spin_in_other_methods": {"Hartree–Fock": 3}, "next_configuration_eV": 0.26, "starts_tried": 9}, {"distance_Å": 0.7, "screening": 0.0405, "electrons": "22 σ, 21 π, 8 δ", "spin": 1, "S²": 0.76, "highest_filled_level_eV": -4.26, "dipole_D": -3.48, "spin_in_other_methods": {"Hartree–Fock": 3}, "next_configuration_eV": 0.29, "starts_tried": 11}, {"distance_Å": 0.8, "screening": 0.0295, "electrons": "22 σ, 21 π, 8 δ", "spin": 1, "S²": 0.76, "highest_filled_level_eV": -3.96, "dipole_D": -4.03, "spin_in_other_methods": {"Hartree–Fock": 3}, "next_configuration_eV": 0.62, "starts_tried": 11}, {"distance_Å": 0.9, "screening": 0.0213, "electrons": "22 σ, 21 π, 8 δ", "spin": 1, "S²": 0.76, "highest_filled_level_eV": -3.69, "dipole_D": -3.51, "starts_tried": 11}, {"distance_Å": 1.0, "screening": 0.0154, "electrons": "22 σ, 21 π, 8 δ", "spin": 1, "S²": 0.76, "highest_filled_level_eV": -3.51, "dipole_D": -2.98, "next_configuration_eV": 0.81, "starts_tried": 11}, {"distance_Å": 1.1, "screening": 0.0114, "electrons": "22 σ, 21 π, 8 δ", "spin": 1, "S²": 0.76, "highest_filled_level_eV": -3.38, "dipole_D": -2.7, "next_configuration_eV": 0.69, "starts_tried": 10}, {"distance_Å": 1.2, "screening": 0.00852, "electrons": "22 σ, 21 π, 8 δ", "spin": 1, "S²": 0.76, "highest_filled_level_eV": -3.26, "dipole_D": -2.56, "next_configuration_eV": 0.61, "starts_tried": 10}, {"distance_Å": 1.3, "screening": 0.00649, "electrons": "22 σ, 21 π, 8 δ", "spin": 1, "S²": 0.76, "highest_filled_level_eV": -3.15, "dipole_D": -2.49, "next_configuration_eV": 0.53, "starts_tried": 10}, {"distance_Å": 1.4, "screening": 0.005, "electrons": "22 σ, 21 π, 8 δ", "spin": 1, "S²": 0.76, "highest_filled_level_eV": -3.03, "dipole_D": -2.45, "next_configuration_eV": 0.46, "starts_tried": 8}, {"distance_Å": 1.5, "screening": 0.00388, "electrons": "22 σ, 21 π, 8 δ", "spin": 1, "S²": 0.76, "highest_filled_level_eV": -2.93, "dipole_D": -2.42, "next_configuration_eV": 0.37, "starts_tried": 7}, {"distance_Å": 1.6, "screening": 0.00302, "electrons": "22 σ, 21 π, 8 δ", "spin": 1, "S²": 0.76, "highest_filled_level_eV": -2.83, "dipole_D": -2.41, "next_configuration_eV": 0.28, "starts_tried": 7}, {"distance_Å": 1.8, "screening": 0.00183, "electrons": "22 σ, 21 π, 8 δ", "spin": 1, "S²": 0.76, "highest_filled_level_eV": -2.65, "dipole_D": -2.45, "next_configuration_eV": 0.06, "starts_tried": 6}, {"distance_Å": 2.0, "screening": 0.000975, "electrons": "23 σ, 20 π, 8 δ", "spin": 1, "S²": 0.76, "highest_filled_level_eV": -2.91, "dipole_D": -0.12, "next_configuration_eV": 0.17, "starts_tried": 6}, {"distance_Å": 2.2, "screening": 0.000375, "electrons": "23 σ, 20 π, 8 δ", "spin": 1, "S²": 0.76, "highest_filled_level_eV": -2.95, "dipole_D": -0.54, "next_configuration_eV": 0.39, "starts_tried": 6}, {"distance_Å": 2.4, "screening": -5.71e-06, "electrons": "23 σ, 20 π, 8 δ", "spin": 1, "S²": 0.76, "highest_filled_level_eV": -3.0, "dipole_D": -0.81, "next_configuration_eV": 0.59, "starts_tried": 6}, {"distance_Å": 2.6, "screening": -0.000231, "electrons": "23 σ, 20 π, 8 δ", "spin": 1, "S²": 0.76, "highest_filled_level_eV": -3.05, "dipole_D": -0.96, "next_configuration_eV": 0.77, "starts_tried": 6}]}, "convergence_with_the_basis": [{"distance_Å": 0.2, "r²SCAN_eV": {"double_zeta": 2872.9, "triple_zeta": 2866.8, "quadruple_zeta": 2865.2}, "triple_over_quadruple_in_%": 0.1}, {"distance_Å": 0.5, "r²SCAN_eV": {"double_zeta": 324.4, "triple_zeta": 322.9, "quadruple_zeta": 322.6}, "triple_over_quadruple_in_%": 0.1}, {"distance_Å": 1.0, "r²SCAN_eV": {"double_zeta": 32.36, "triple_zeta": 32.0, "quadruple_zeta": 31.96}, "triple_over_quadruple_in_%": 0.1}, {"distance_Å": 1.6, "r²SCAN_eV": {"double_zeta": 4.007, "triple_zeta": 3.909, "quadruple_zeta": 3.901}, "triple_over_quadruple_in_%": 0.2}], "against_VASP": {"about": "How close VASP's PAW files can come. These are other runs than those above: r²SCAN without spin and with Fermi smearing of 0.3 eV, for the pair and its atoms, so that both codes treat spin and occupations alike. The values are free energies. VASP had its PBE-made files, a cubic box of 11 Å and the stated cutoff. Its error is against PySCF with all electrons, and includes those of its frozen cores, its overlapping spheres, its cutoff and its box, and that of PySCF's basis. The box's reached 3.5% in tests with Cs, at 3 eV. VASP's error is given as a percentage only where the all-electron repulsion is over 3 eV. A null is a run that didn't converge or finish, as VASP's may not where its spheres overlap far.", "values": [{"distance_Å": 0.6, "all_electrons_eV": 191.7, "VASP_eV": {"Li and Cd at 400 eV": 59.89, "Li_sv and Cd at 500 eV": 134.1, "Li_AE_GW and Cd_sv_GW at 900 eV": 253.9}, "error_in_%": {"Li and Cd at 400 eV": -68.7, "Li_sv and Cd at 500 eV": -30.0, "Li_AE_GW and Cd_sv_GW at 900 eV": 32.5}}, {"distance_Å": 0.7, "all_electrons_eV": 120.0, "VASP_eV": {"Li and Cd at 400 eV": 36.81, "Li_sv and Cd at 500 eV": 62.53, "Li_AE_GW and Cd_sv_GW at 900 eV": 143.5}, "error_in_%": {"Li and Cd at 400 eV": -69.3, "Li_sv and Cd at 500 eV": -47.9, "Li_AE_GW and Cd_sv_GW at 900 eV": 19.6}}, {"distance_Å": 0.8, "all_electrons_eV": 76.28, "VASP_eV": {"Li and Cd at 400 eV": 24.14, "Li_sv and Cd at 500 eV": 23.56, "Li_AE_GW and Cd_sv_GW at 900 eV": 83.07}, "error_in_%": {"Li and Cd at 400 eV": -68.4, "Li_sv and Cd at 500 eV": -69.1, "Li_AE_GW and Cd_sv_GW at 900 eV": 8.9}}, {"distance_Å": 0.9, "all_electrons_eV": 48.83, "VASP_eV": {"Li and Cd at 400 eV": 17.57, "Li_sv and Cd at 500 eV": 9.345, "Li_AE_GW and Cd_sv_GW at 900 eV": 50.55}, "error_in_%": {"Li and Cd at 400 eV": -64.0, "Li_sv and Cd at 500 eV": -80.9, "Li_AE_GW and Cd_sv_GW at 900 eV": 3.5}}, {"distance_Å": 1.0, "all_electrons_eV": 31.77, "VASP_eV": {"Li and Cd at 400 eV": 14.18, "Li_sv and Cd at 500 eV": 9.544, "Li_AE_GW and Cd_sv_GW at 900 eV": 32.35}, "error_in_%": {"Li and Cd at 400 eV": -55.4, "Li_sv and Cd at 500 eV": -70.0, "Li_AE_GW and Cd_sv_GW at 900 eV": 1.8}}, {"distance_Å": 1.1, "all_electrons_eV": 21.17, "VASP_eV": {"Li and Cd at 400 eV": 12.05, "Li_sv and Cd at 500 eV": 13.15, "Li_AE_GW and Cd_sv_GW at 900 eV": 21.5}, "error_in_%": {"Li and Cd at 400 eV": -43.1, "Li_sv and Cd at 500 eV": -37.9, "Li_AE_GW and Cd_sv_GW at 900 eV": 1.5}}, {"distance_Å": 1.2, "all_electrons_eV": 14.47, "VASP_eV": {"Li and Cd at 400 eV": 10.16, "Li_sv and Cd at 500 eV": 13.13, "Li_AE_GW and Cd_sv_GW at 900 eV": 14.73}, "error_in_%": {"Li and Cd at 400 eV": -29.8, "Li_sv and Cd at 500 eV": -9.3, "Li_AE_GW and Cd_sv_GW at 900 eV": 1.8}}, {"distance_Å": 1.3, "all_electrons_eV": 10.1, "VASP_eV": {"Li and Cd at 400 eV": 8.27, "Li_sv and Cd at 500 eV": 10.5, "Li_AE_GW and Cd_sv_GW at 900 eV": 10.29}, "error_in_%": {"Li and Cd at 400 eV": -18.1, "Li_sv and Cd at 500 eV": 4.0, "Li_AE_GW and Cd_sv_GW at 900 eV": 1.9}}, {"distance_Å": 1.4, "all_electrons_eV": 7.155, "VASP_eV": {"Li and Cd at 400 eV": 6.469, "Li_sv and Cd at 500 eV": 7.633, "Li_AE_GW and Cd_sv_GW at 900 eV": 7.288}, "error_in_%": {"Li and Cd at 400 eV": -9.6, "Li_sv and Cd at 500 eV": 6.7, "Li_AE_GW and Cd_sv_GW at 900 eV": 1.9}}, {"distance_Å": 1.5, "all_electrons_eV": 5.101, "VASP_eV": {"Li and Cd at 400 eV": 4.889, "Li_sv and Cd at 500 eV": 5.394, "Li_AE_GW and Cd_sv_GW at 900 eV": 5.188}, "error_in_%": {"Li and Cd at 400 eV": -4.2, "Li_sv and Cd at 500 eV": 5.7, "Li_AE_GW and Cd_sv_GW at 900 eV": 1.7}}, {"distance_Å": 1.6, "all_electrons_eV": 3.635, "VASP_eV": {"Li and Cd at 400 eV": 3.596, "Li_sv and Cd at 500 eV": 3.791, "Li_AE_GW and Cd_sv_GW at 900 eV": 3.691}, "error_in_%": {"Li and Cd at 400 eV": -1.1, "Li_sv and Cd at 500 eV": 4.3, "Li_AE_GW and Cd_sv_GW at 900 eV": 1.5}}, {"distance_Å": 1.8, "all_electrons_eV": 1.781, "VASP_eV": {"Li and Cd at 400 eV": 1.813, "Li_sv and Cd at 500 eV": 1.833, "Li_AE_GW and Cd_sv_GW at 900 eV": 1.811}}]}, "run_times": ["a free atom's levels in PySCF, in r²SCAN and then Hartree–Fock, to choose its frozen core, 2 runs (1 atoms): 3 s each on 16 vCPUs (AMD EPYC).", "all-electron runs of a free atom in PySCF: a search of its configurations in r²SCAN, and then LDA, PBE0, ωB97M-V, Hartree–Fock, MP2 and CCSD(T), 2 runs (1 atoms): 7 to 64 s each on 16 vCPUs (AMD EPYC).", "all-electron runs of the pair at each distance in PySCF: a search of its configurations in r²SCAN, and then LDA, PBE0, ωB97M-V, Hartree–Fock, MP2 and CCSD(T) (2 atoms): 1,762 s on 32 vCPUs (Intel Xeon).", "a search of the pair's configurations, in all-electron Hartree–Fock in PySCF (2 atoms): 167 s on 16 vCPUs (Intel Xeon).", "all-electron r²SCAN single points without spin in PySCF, of the pair and its atoms (2 atoms): 50 s on 16 vCPUs (Intel Xeon)."]}